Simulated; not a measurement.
{"formula": "BaSrMgF6", "space_group": "P-31c", "property": "band gap under pressure", "method": {"name": "r²SCAN, from cells of slightly less and more volume with the shape and atoms relaxed, at 0 K", "program": "dft", "known_error": "In our tests of r²SCAN on nine mostly stiff crystals without moments, the gap's dE/d ln V was on average 1.0 eV from the measured one and its dE/dP 7 meV per GPa, though a soft crystal's error per GPa can be many times that."}, "notes": ["The remaining notes are on the crystal's structure and ground state.", "The gap of a halide in r²SCAN is typically 25 to 35% too narrow, by our tests."], "caution": "Some of these results are doubtful; see the notes after them.", "structure": {"cell": {"a": 5.895, "c": 10.508}, "sites": [["Ba", "2b", 0, 0, 0], ["Sr", "2c", "1/3", "2/3", 0.25], ["Mg", "2d", "2/3", "1/3", 0.25], ["F", "12i", 0.0504, 0.3857, 0.6436]], "relaxed_in": "r²SCAN", "starting_structure": "a calculated one from the Alexandria database"}, "values": {"gap_slope_with_pressure_meV_per_GPa": null, "gap_slope_with_log_volume_eV": null, "least_direct_gap_slope_with_log_volume_eV": null, "hydrostatic_bulk_modulus_GPa": 47.2}, "ground_state": {"method": "r²SCAN", "program": "dft", "energy_above_hull_meV_per_atom": 112, "band_gap_eV": 7.17, "magnetic_order": "none"}, "notes_on_the_results": {"notes": ["With 2% less and more volume (steps of 0.02 in ln V), and the shape and atoms relaxed, the pressure changes by +0.96 and −0.93 GPa, which is a bulk modulus of 47.2 GPa. Each 1% of volume changes a by 0.06% and c by 0.88%.", "The r²SCAN gap changes by +52 meV when squeezed and by −60 meV when stretched. Those make no single slope. The squeezed side alone gives a dE/d ln V of −2.60 eV and the stretched side −3.00, and neither counts as a result.", "The least direct gap changes by +52 meV when squeezed and by −60 meV when stretched. Those make no single slope. The squeezed side alone gives a dE/d ln V of −2.60 eV and the stretched side −3.00, and neither counts as a result."]}, "run_times": {"this_property": ["r²SCAN relaxation in a fixed cell, 7 runs (18 atoms, 150 k-points): from 8 s (1 step) to 14 s (4 steps) on 16 vCPUs (AMD EPYC), summing to 72 s.", "r²SCAN single point with band energies, 3 runs (18 atoms, 48 k-points, bands at 30 k-points): 13 s each on 4 vCPUs, summing to 39 s.", "Together these used 22 vCPU-minutes."]}}